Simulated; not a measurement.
{"formula": "V2Pd3", "space_group": "I4/mmm", "property": "magnetic moments under pressure", "method": {"name": "r²SCAN, from cells of slightly less and more volume with the shape and atoms relaxed, at 0 K", "program": "dft", "known_error": "In our tests of r²SCAN on three strongly magnetic metals, the net moment's fall with pressure was within 12% of the measured one in two of them, but three times too small in YFe₂, and in 29 crystals whose d ln m/d ln V was 1 or more, another meta-GGA found no magnetic order in half, and typically differed by a factor of two in the rest."}, "notes": ["r²SCAN can give V, Cr or Mn moments that are too large, or that the real metal lacks, and may then make it far too soft. In one test, on ten metals in which a third or more of the atoms were of those elements and had at least 1 μB, three bulk moduli were 24 to 43% below the measured ones, and the rest within 18%.", "The remaining notes are on the crystal's structure and ground state.", "r²SCAN can give a metal moments that are too large, or that the real one lacks, and can choose the wrong order.", "r²SCAN's large moments on V made several metals' volumes over 5% too large in our tests."], "caution": "The crystal's structure or ground state is in some doubt; see the notes after the results.", "structure": {"cell": {"a": 2.751, "c": 19.212}, "sites": [["V", "4e", 0, 0, 0.3998], ["Pd", "2a", 0, 0, 0], ["Pd", "4e", 0, 0, 0.1956]], "relaxed_in": "r²SCAN", "starting_structure": "a calculated one from the Alexandria database"}, "values": {"log_moment_slope_with_log_volume": 2.61, "hydrostatic_bulk_modulus_GPa": 157}, "ground_state": {"method": "r²SCAN", "program": "dft", "energy_above_hull_meV_per_atom": 36, "magnetic_order": "antiferromagnetic"}, "notes_on_the_results": {"notes": ["With 2% less and more volume (steps of 0.02 in ln V), and the shape and atoms relaxed, in the same magnetic order, the pressure changes by +3.27 and −3.01 GPa, which is a bulk modulus of 157 GPa. Each 1% of volume changes a by 0.38% and c by 0.24%.", "The integral of the spin density's size, which is 0.84 μB per atom, changes by −5.72% when squeezed and by +4.74% when stretched, so d ln m/d ln V is 2.61.", "The remaining notes are on the crystal's structure and ground state.", "In its magnetic order, a distortion strains the crystal by up to 0.8%, which is averaged out in the structure that is given."]}, "run_times": {"this_property": ["r²SCAN relaxation in a fixed cell, 9 runs (10 atoms, 784 k-points, spin-polarised): from 28 s (1 step) to 62 s (3 steps) on 16 vCPUs (Intel Xeon), summing to 7.3 min."]}}